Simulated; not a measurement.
{"formula": "LaOs2", "space_group": "P6_3/mmc", "property": "relaxed structure and ground state", "method": {"name": "PBEsol", "program": "dft", "in_general": "The crystal is relaxed with density functional theory in a plane-wave PAW code, using PBEsol, a GGA functional, with spin. DFT starts from a learned potential's guess (PET-MAD or PET-OMat) where that lies near the starting structure, and from the starting structure too where the guess goes far. A few collinear magnetic orders are tried wherever a moment survives, and the relaxation keeps the starting symmetry unless such an order lowers it. All this is at 0 K, for perfectly ordered crystals, without zero-point energy, spin–orbit coupling, a Hubbard U or long-range dispersion forces."}, "structure": {"cell": {"a": 5.317, "c": 9.154}, "sites": [["La", "4f", "1/3", "2/3", 0.0646], ["Os", "2a", 0, 0, 0], ["Os", "6h", 0.8311, 0.6622, 0.25]], "relaxed_in": "PBEsol", "starting_structure": "a calculated one from the Materials Project", "before_relaxation": {"space_group": "P6_3/mmc", "cell": {"a": 5.346, "c": 9.327}, "sites": [["La", "4f", "1/3", "2/3", 0.0651], ["Os", "2a", 0, 0, 0], ["Os", "6h", 0.8308, 0.6616, 0.25]]}}, "values": {"volume_Å3_per_atom": 18.68, "density_g_per_cm3": 15.39, "formation_energy_eV_per_atom": -0.01, "band_gap_eV": 0.0, "magnetic_order": "none"}, "notes_on_the_results": {"notes": ["Relaxed LaOs₂: space group P6_3/mmc, 12 atoms in the primitive cell, 18.68 Å³ per atom, 15.39 g/cm³", "Neighbours: La has 12 Os (3 at 3.13, 6 at 3.15 and 3 at 3.25 Å) and 4 La (3 at 3.29 and 1 at 3.40 Å). Os1 has 6 Os at 2.77 Å and 6 La at 3.13 Å [icosahedron]. Os2 has 6 Os (2 at 2.62, 2 at 2.69 and 2 at 2.77 Å) and 6 La (4 at 3.15 and 2 at 3.25 Å) [icosahedron].", "Formation energy: −0.010 eV per atom, from double hcp La (space group P6_3/mmc) and hcp Os (space group P6_3/mmc).", "Magnetism: no moments. No lower state came from starting with parallel or opposed spins.", "Band gap (PBEsol): none, so it is a metal. The density of states at the Fermi level, averaged over about 0.1 eV, is 1.04 per eV per atom."]}, "run_times": {"this_calculation": ["PBEsol single point, 15 runs (12 atoms): from 7 s (192 k-points, light settings) to 24 s (196 k-points, spin-polarised, light settings) on 4 vCPUs, summing to 3.7 min.", "PBEsol single point, 4 runs (spin-polarised, light settings): from 21 s to 51 s (both of those: 12 atoms, 196 k-points) on 16 vCPUs (Intel Xeon), summing to 2.1 min.", "PBEsol relaxation (12 atoms, 245 k-points, 7 steps): 27 s on 4 vCPUs (Intel Xeon).", "PBEsol relaxation (12 atoms, 600 k-points, 4 steps): 13 s on 16 vCPUs (Intel Xeon).", "PBEsol single point with band energies (12 atoms, 320 k-points, bands at 102 k-points): 26 s on 4 vCPUs (Intel Xeon).", "Together these used 56 vCPU-minutes."]}}